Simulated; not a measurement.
{"step": "Mo((CH3)3CN)2(N(CH3)2)2* → Mo((CH3)3CN)2(CH3NCH2)(N(CH3)2)* + H*", "covered_by": "CO*, 8 in the cell, or 4.6 a nm²", "face": "Mo(110)", "about": "Part of a network of reactions for the thermal atomic layer deposition of Mo on itself. The slab was cut from the crystal at rev-vdW-DF2's lattice (a = 3.149 Å), and is 6.7 Å thick, with its lowest 50% of atoms held. In rev-vdW-DF2's tests of this slab with Cl, CO and an adatom, a finer k-mesh than the energies' moved an energy of adsorption by up to 0.03 eV (1.5%), a wider cell (where the site was the same) by 0.02 eV (0.8%), and more held layers by 0.02 eV (0.9%), where the percentages are of those energies' mean size. ", "method": "Plane-wave PAW DFT in our DFT code. rev-vdW-DF2 made the structures and vibrations, from starts that learned potentials proposed, and r²SCAN+rVV10, optB88-vdW and RPBE are single points on those structures. optB88-vdW is close kin to rev-vdW-DF2, so their agreement shows little. RPBE has no dispersion, so it binds large fragments too weakly, to the slab and to each other. A star marks what is adsorbed. Energies are electronic, with no zero-point energy unless they say so. PET-MAD ran with D3 dispersion. The slab is Mo100, with its lowest 50 atoms held, in a cell of 1.75 nm² by 25 Å, with a dipole correction. Its k-mesh is 2×2 shifted for structures and 3×3 for energies, which are extrapolated from a Gaussian smearing of 0.2 eV. Each energy had a search for lower electronic states. rev-vdW-DF2's also tested for a magnet, and the other methods have spin only where it found one. In a bond or a structure the slab's atoms are marked (s) and the layer's (l), and z is from the slab's highest atom under the layer alone. Atoms count as bonded within 1.22 times the sum of their covalent radii plus 0.1 Å, and hollows of different stacking aren't told apart. Wavenumbers are with the slab held still, so by the reduced mass the stretch of a bond to one of its atoms is too low, by up to about half where that atom is much the lighter. The layer is held still too, so the stretch of a heavy atom's bond to one of its light atoms can be several times too low. The layer's copies are spectators, and whatever the equation names is added to them. Every structure has that same count, which stay whole on the slab but are arranged anew, and its energy is taken against the layer alone, as its own search arranged it, which needn't be the lowest way. What is added can squeeze the spectators into the rest of a small cell, which can cost more than on a wide face at this coverage. Only a metal atom that is added, bare or in a complex, may bond to spectators, and not if one of its ligands is their like. Any other bond to one counts as another species, and so as another step. Whether such a layer would form, or last at a process's temperature, isn't tested here. Each reactant and product is at its lowest found, in a cell of its own with the whole layer. But Mo((CH3)3CN)2(N(CH3)2)2* was sought by landing the free molecule, so a lower form may lie behind a barrier. A path may pass through such a form, and the values still count from the given one.", "the_layer_alone_in_rev-vdW-DF2": {"copies_by_their_bonds": {"C to 3 Mo; O to 1 Mo": 5, "C to 3 Mo; O to 2 Mo": 2, "C to 2 Mo": 1}}, "search": "The learned potential PET-MAD began 18 scans and 40 guesses with the bonds half made, tried tops in 112 further arrangements of the spectators, and refined the lowest. DFT tried 3 of its lowest paths, and a lower one may exist. Moves between sites, of the spectators too, are taken to be faster than the step.", "known_errors": ["Against 15 barriers of small molecules on Ru, Rh, Ir and NiAl, derived from measurements (three are those of functionals that match molecular beams, one of them RPBE), the mean absolute error was 0.41 eV (46% of the mean size) in rev-vdW-DF2, 0.50 (55%) in r²SCAN+rVV10, 0.35 (39%) in optB88-vdW and 0.16 (18%) in RPBE. On average rev-vdW-DF2 put the 7 from the gas 0.56 eV (77%) too low, the 5 splittings on the surface 0.29 eV (31%) too low and the 3 recombinations 0.28 eV (22%) too high. In rev-vdW-DF2, 29 differences between them of over 0.2 eV (0.87 on average) were 58% off, and 86% had the right sign. So rev-vdW-DF2 missed our pass mark (0.2 eV and 25%, with differences under 50% off and 85% right in sign). RPBE met it. Trends between faces are barely tested. No measured case had a halogen, a precursor or a large ligand, or was on Mo or a silicide.", "In all 26 whole reactions that were checked against tabulated enthalpies (of metal halides, carbonyls and RuO₄), all four methods put the way from the gaseous precursor to the film too far uphill, by a mean 1.6 to 1.9 eV a molecule (47% to 57% of the mean size). Their spread doesn't show this error, and how it's shared among the steps is unknown.", "That check is of clean faces. Among spectators only two values were checked, water's binding among O on Ru and CO's barrier to burning among O on Rh (with 0.44 of a layer, against the measured 0.5), and the mean absolute error was 0.18 eV (20% of the mean size) in rev-vdW-DF2, 0.33 (37%) in r²SCAN+rVV10, 0.18 (21%) in optB88-vdW and 0.27 (30%) in RPBE. These are too few for a pass.", "A lower arrangement may exist. A fragment that is no step's reactant has seldom had such a start.", "Of 161 random states and tops on covered faces, a search twice as long from another seed found one lower by over 0.1 eV for 29 (18%), by 1.12 eV at most, and only a higher one for 25. It found one for 1 of the 2 that had none.", "In 14 random cases with no spin in the narrower cells, VASP's r²SCAN+rVV10 gave the saddles' heights over their two ends within 0.008 eV of this program's on average (1.0% of their mean size), and 0.04 eV at worst."], "outcome": "The top is a saddle that was converged on DFT's forces, with a negative curvature along its mode. DFT relaxations from its two sides gave the structures before and after it. Those could stop at 0.05 eV/Å, so either may be a shelf and no true minimum.", "top_above_the_reactants_eV": {"covered": {"rev-vdW-DF2": 0.44, "r²SCAN+rVV10": 0.49, "optB88-vdW": 0.51, "RPBE": 0.47, "range": "0.07 eV, 15% of their mean size (0.07 eV without RPBE)"}, "clean": {"rev-vdW-DF2": 0.42, "r²SCAN+rVV10": 0.45, "optB88-vdW": 0.49, "RPBE": 0.48}}, "top_above_the_free_molecule_eV": {"covered": {"rev-vdW-DF2": -4.25, "r²SCAN+rVV10": -4.6, "optB88-vdW": -4.5, "RPBE": 0.33, "range": "4.93 eV, 144% of their mean size (0.35 eV without RPBE)", "signs": "differ, but only by RPBE's"}, "clean": {"rev-vdW-DF2": -4.26, "r²SCAN+rVV10": -4.83, "optB88-vdW": -4.19, "RPBE": 0.05}}, "rise_of_the_top_from_the_clean_face_eV": {"rev-vdW-DF2": 0.01, "r²SCAN+rVV10": 0.22, "optB88-vdW": -0.3, "RPBE": 0.28, "range": "0.58 eV, 286% of their mean size (0.52 eV without RPBE)", "signs": "differ"}, "rates": {"about": "By transition-state theory, at kT/h over the highest in free energy of the top and the two sides, with no tunnelling, diffusion or count of equivalent paths. Where two fragments meet, a constant is per site, and is to be multiplied by both coverages. The adsorbate's atoms vibrate harmonically on a rigid slab, with imaginary modes and those under 50 cm⁻¹ raised to that, which understates the entropy of what is loosely bound. They leave out the layer's own vibrations and the entropy of its arrangements. The products apart have no energy here, so no rise to them is counted.", "°C": [200, 300, 400], "forward": {"rev-vdW-DF2_zero_point_change_to_the_top_eV": -0.16, "rev-vdW-DF2_prefactor_over_the_top_at_300_°C_per_s": "1.2e+13", "log10_rate_constant_per_s": {"rev-vdW-DF2": [10.0, 10.6, 11.0], "r²SCAN+rVV10": [9.4, 10.1, 10.6], "optB88-vdW": [9.3, 10.0, 10.5], "RPBE": [9.7, 10.3, 10.8], "range": [0.7, 0.6, 0.5], "range_without_RPBE": [0.7, 0.6, 0.5]}}, "from_the_gas": {"about": "Of an ideal gas that is trapped at every collision, and then either leaves or takes this step, on 15 sites a nm². It assumes a free way to where the path begins, which may be a ready hole in the layer, so the real chance may be orders of magnitude lower.", "collisions_per_site_and_s_at_10_Pa": [4500.0, 4100.0, 3700.0], "log10_chance_per_collision_if_the_way_in_is_free": {"rev-vdW-DF2": [0.0, 0.0, 0.0], "r²SCAN+rVV10": [0.0, 0.0, 0.0], "optB88-vdW": [0.0, 0.0, 0.0], "RPBE": [-13.6, -13.1, -12.8], "range": [13.6, 13.1, 12.8], "range_without_RPBE": [0.0, 0.0, 0.0]}}}, "in_rev-vdW-DF2": {"apart": {"Mo((CH3)3CN)2(N(CH3)2)2*": "Mo to 4 Mo; N to 1 Mo (×4)"}, "along_the_path": {"before": {"eV_against_the_top_on_the_structures_mesh": -0.44, "parting_C39–H41_Å": 1.11, "bonded": "Mo to 4 Mo; N to 1 Mo (×4)"}, "top": {"eV_against_the_top_on_the_structures_mesh": 0.0, "parting_C39–H41_Å": 1.62, "bonded": "Mo to 4 Mo; N to 1 Mo (×4); C to 1 Mo; H to 2 Mo"}, "after": {"eV_against_the_top_on_the_structures_mesh": -0.63, "parting_C39–H41_Å": 2.38, "bonded": "Mo to 4 Mo; N to 1 Mo (×4); C to 2 Mo; H to 3 Mo"}}, "at_the_top": {"bonds_to_the_slab_Å": {"Mo1–Mo(s)": [2.65, 2.66, 2.78, 2.85], "N15–Mo(s)": [1.96], "N29–Mo(s)": [1.98], "N34–Mo(s)": [2.2], "C39–Mo(s)": [2.43], "H41–Mo(s)": [1.85, 2.05], "N43–Mo(s)": [2.23]}, "own_bonds_Å": {"C2–C6": 1.55, "C6–C7": 1.54, "C6–C11": 1.54, "Mo1–N15": 2.08, "C6–N15": 1.5, "C16–C20": 1.54, "C20–C21": 1.54, "C20–C25": 1.54, "Mo1–N29": 2.06, "C20–N29": 1.49, "Mo1–N34": 2.17, "C30–N34": 1.46, "N34–C35": 1.46, "Mo1–N43": 2.18, "C39–N43": 1.42, "N43–C44": 1.47}, "bader_charge_e": -1.44, "bader_charges_e": {"Mo1": 1.22, "C2": 0.02, "C6": 0.33, "C7": 0.01, "C11": 0.02, "N15": -1.11, "C16": 0.02, "C20": 0.34, "C21": 0.01, "C25": 0.01, "N29": -1.11, "C30": 0.28, "N34": -1.11, "C35": 0.28, "C39": 0.17, "N43": -1.12, "C44": 0.28}, "work_function_eV": {"the_layer_alone": 5.67, "with_it": 4.45}, "wavenumbers_cm-1": "905i 46 69 83 86 97 106 109 132 138 141 170 175 179 199 202 206 209 219 227 241 250 258 260 270 275 277 283 291 300 308 316 321 327 340 358 368 398 410 436 445 497 505 510 513 520 536 546 554 653 764 771 795 874 883 886 891 893 894 921 929 943 953 979 990 997 997 998 1009 1048 1067 1095 1102 1123 1127 1132 1158 1169 1172 1174 1181 1190 1198 1311 1324 1329 1336 1353 1356 1364 1369 1375 1379 1384 1388 1391 1398 1405 1407 1417 1422 1427 1432 1436 1438 1440 1450 1451 1463 1472 1480 1495 2796 2816 2818 2872 2881 2890 2898 2923 2925 2925 2928 2944 2951 2952 2974 2985 2989 2992 2997 2999 3003 3006 3012 3015 3038 3043 3068 3072 3077", "to_the_nearest_spectators_Å": ["H33–C(l) 2.41", "H47–C(l) 2.44", "H13–C(l) 2.52"], "structure_Å": "Mo1 0.00 0.00 2.05; C2 -2.32 3.23 3.61; H3 -3.10 3.56 4.32; H4 -2.61 3.62 2.62; H5 -1.39 3.71 3.92; C6 -2.27 1.69 3.57; C7 -1.39 1.15 4.71; H8 -1.44 0.05 4.76; H9 -1.74 1.53 5.68; H10 -0.34 1.45 4.59; C11 -3.72 1.23 3.79; H12 -3.85 0.15 3.81; H13 -4.37 1.65 3.01; H14 -4.06 1.63 4.76; N15 -1.69 1.19 2.28; C16 3.93 -1.20 3.33; H17 4.02 -0.13 3.53; H18 4.41 -1.42 2.36; H19 4.51 -1.73 4.09; C20 2.47 -1.71 3.33; C21 2.56 -3.25 3.29; H22 1.60 -3.75 3.48; H23 3.28 -3.61 4.04; H24 2.96 -3.59 2.31; C25 1.77 -1.28 4.63; H26 2.31 -1.66 5.52; H27 0.74 -1.68 4.66; H28 1.73 -0.18 4.72; N29 1.70 -1.17 2.18; C30 0.65 3.09 2.54; H31 0.62 3.16 3.65; H32 -0.38 3.22 2.17; H33 1.29 3.92 2.22; N34 1.20 1.81 2.09; C35 2.59 1.79 2.54; H36 2.68 1.69 3.64; H37 3.11 2.73 2.28; H38 3.12 0.92 2.11; C39 -0.68 -3.12 2.20; H40 0.41 -3.16 2.22; H41 -1.41 -4.18 1.21; H42 -1.12 -3.75 2.99; N43 -1.21 -1.81 2.12; C44 -2.54 -1.77 2.73; H45 -2.48 -1.77 3.83; H46 -3.07 -0.86 2.41; H47 -3.13 -2.66 2.45; Mo(s) -1.85 1.30 0.32; Mo(s) -1.02 -1.27 -0.04; Mo(s) 0.87 1.39 -0.04; Mo(s) 1.72 -1.18 0.21; Mo(s) -0.10 -3.85 -0.05; Mo(s) -2.86 -3.81 -0.19; C(l) 2.63 5.84 1.62; C(l) -4.71 -4.34 1.68; C(l) -5.51 0.13 1.36"}}, "doubts": ["The barrier to getting through the layer from the gas has no estimate here, and may be what limits this step."], "run_times": ["a search for a fragment's layers with the learned potential PET-MAD (166 atoms): 9,360 s on 16 vCPUs (AMD EPYC).", "anneals by molecular dynamics, and relaxations with a learned potential, and not DFT (116 atoms): 78 s on one shared H100.", "relaxations with a learned potential, and not DFT (116 atoms): 2 s on one shared H100.", "rev-vdW-DF2 relaxation of a slab in our DFT code, 4 runs (116 atoms): 185 to 273 s each on 16 vCPUs (AMD EPYC, Intel Xeon).", "rev-vdW-DF2 single point on a slab in our DFT code, with a search for lower electronic states, 3 runs (116 atoms): 101 to 1,274 s each on 16 vCPUs (AMD EPYC, Intel Xeon).", "a search for a fragment's poses with the learned potential PET-MAD (147 atoms): 1,526 s on 16 vCPUs (AMD EPYC).", "a search for a step's saddles with the learned potential PET-MAD, 2 runs (147 to 163 atoms): 1,218 to 2,794 s each on 16 vCPUs (AMD EPYC).", "a search for a fragment's poses among spectators with the learned potential PET-MAD (163 atoms): 2,285 s on 16 vCPUs (AMD EPYC).", "rev-vdW-DF2 search for a saddle and its ends in our DFT code, with the learned potential PET-MAD choosing the steps (163 atoms): 3,027 s on 16 vCPUs (AMD EPYC).", "r²SCAN+rVV10 single point on a slab in our DFT code, with a search for lower electronic states, 2 runs (116 to 163 atoms): 403 to 425 s each on 16 vCPUs (AMD EPYC, Intel Xeon).", "optB88-vdW single point on a slab in our DFT code, with a search for lower electronic states, 2 runs (116 to 163 atoms): 117 to 281 s each on 16 vCPUs (AMD EPYC, Intel Xeon).", "RPBE single point on a slab in our DFT code, with a search for lower electronic states, 2 runs (116 to 163 atoms): 134 to 208 s each on 16 vCPUs (Intel Xeon).", "a run of our DFT code that needed more memory (163 atoms): 371 s on 16 vCPUs (Intel Xeon).", "rev-vdW-DF2 single point on a slab in our DFT code, with a search for lower electronic states (163 atoms): 367 s on 32 vCPUs (Intel Xeon).", "rev-vdW-DF2 force constants of an adsorbate by finite differences in our DFT code, 8 runs (163 atoms): 1,326 to 5,530 s each on 16 vCPUs (AMD EPYC, Intel Xeon)."]}